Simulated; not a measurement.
{"formula": "Mg2Ru5SnSi2", "space_group": "P4/mbm", "property": "Mössbauer parameters", "of": {"nucleus": "99Ru"}, "method": {"name": "r²SCAN", "program": "dft", "known_error": "In our tests its isomer shifts missed 11 measured ones by 0.06 mm/s on average, of a range of 1.9."}, "notes": ["The parameters are for atoms at rest. Velocities are for the γ ray of 89.4 keV. The coupling is eQVzz, for the excited level's tabulated quadrupole moment Q of +231 mb (Stone, IAEA, INDC(NDS)-0833, 2021). A site's number counts its element's sites in the structure's order.", "The hyperfine field rests on the calculated magnetic order, leaves out its orbital and dipolar parts, which can be as large, and isn't given as a value. In our tests on two oxides, with parallel spins, it was 0.9 and 2.9 times the measured one.", "The isomer shift is against Ru metal, from the density at the nucleus by a straight line that is fitted to the measured shifts of 11 sites. Four of those are complex ions, which we calculated in salts of our own choice. We haven't compared this nucleus's calculated couplings with measured ones.", "Spin–orbit coupling is left out, which can move the gradients at and beside Sn. In our tests it moved some heavy elements' by next to nothing, and Bi's in Bi₂Se₃ by over half.", "The gradients are those of the magnetic state, whose order, uneven filling of the orbitals or slight distortion can give a site a gradient or an asymmetry that the structure's symmetry forbids.", "The remaining notes are on the crystal's structure and ground state.", "The magnetic orders were compared without spin–orbit coupling, which is strong on Ru, and can change which is lowest."], "caution": "The crystal's structure or ground state is in some doubt; see the notes after the results.", "values": {"sites": {"Ru1": {"isomer_shift_mm_per_s": -0.44, "quadrupole_coupling_mm_per_s": 0.19, "Vzz_1e21_V_per_m2": 2.44, "asymmetry": 0.77, "Vzz_axis": "along c", "contact_hyperfine_field_T": null}, "Ru2": {"isomer_shift_mm_per_s": -0.54, "quadrupole_coupling_mm_per_s": 0.13, "Vzz_1e21_V_per_m2": 1.64, "asymmetry": 0.61, "Vzz_axis": "at right angles to c", "contact_hyperfine_field_T": null}}, "mean_isomer_shift_mm_per_s": -0.52}, "structure": {"cell": {"a": 9.79, "c": 3.188}, "sites": [["Mg", "4g", 0.1708, 0.6708, 0], ["Ru", "2c", 0, 0.5, 0.5], ["Ru", "8j", 0.0748, 0.2063, 0.5], ["Sn", "2a", 0, 0, 0], ["Si", "4g", 0.3727, 0.8727, 0]], "relaxed_in": "r²SCAN", "starting_structure": "a calculated one from the Alexandria database"}, "ground_state": {"method": "r²SCAN", "program": "dft", "energy_above_hull_meV_per_atom": 75, "magnetic_order": "ferromagnetic", "kind_of_order_is_decided_in_this_method": false}, "notes_on_the_results": {"notes": ["At Ru1, a coarser mesh of k-points changes the quadrupole coupling by 0.01 mm/s.", "At Ru1 the calculation gives a contact hyperfine field of −0.3 T, counted as positive along the crystal's net spin moment.", "At Ru2, a coarser mesh of k-points changes the quadrupole coupling by 0.01 mm/s.", "At Ru2 the calculation gives a contact hyperfine field of −5.7 T, counted as positive along the crystal's net spin moment.", "By Löwdin's projections, Ru1's d orbitals hold 7.77 electrons, and dxy + dx²−y² − (dxz + dyz)/2 − dz² is +0.13, with z along the axis of Vzz; Ru2's d orbitals hold 7.68 electrons, and dxy + dx²−y² − (dxz + dyz)/2 − dz² is +0.13, with z along the axis of Vzz. These counts move charge from anions to cations, so they compare only between sites with like neighbours, and to about 0.03 electron. A positive imbalance makes Vzz more positive, but uneven p orbitals, which aren't counted, often outweigh it.", "The remaining notes are on the crystal's structure and ground state.", "The magnetic order is undecided, since the lowest states are too close to rank with confidence. DFT often gives a metal weak moments that the real one lacks, so this one's may not be real."]}, "run_times": {"this_property": ["r²SCAN single point with electric field gradients, 2 runs (20 atoms, spin-polarised): 44 s (288 k-points) and 54 s (600 k-points) on 16 vCPUs (Intel Xeon).", "r²SCAN single point (20 atoms, 288 k-points, spin-polarised): 61 s on 16 vCPUs (Intel Xeon).", "Together these used 42 vCPU-minutes."]}}